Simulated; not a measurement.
{"formula": "CsI", "space_group": "Pm-3m", "property": "relaxed structure and ground state", "method": {"name": "r²SCAN", "program": "dft", "spin_orbit_shift_from": {"band gap": "r²SCAN+SOC", "formation energy": "r²SCAN+SOC"}, "in_general": "The crystal is relaxed with density functional theory in a plane-wave PAW code, using r²SCAN, a meta-GGA functional, with spin. DFT starts from a learned potential's guess (PET-MAD or PET-OMat) where that lies near the starting structure, and from the starting structure too where the guess goes far. A few collinear magnetic orders are tried wherever a moment survives, and the relaxation keeps the starting symmetry unless such an order lowers it. All this is at 0 K, for perfectly ordered crystals, without zero-point energy, spin–orbit coupling, a Hubbard U or long-range dispersion forces."}, "values": {"volume_Å3_per_atom": 49.01, "density_g_per_cm3": 4.4, "formation_energy_eV_per_atom": -1.78, "cohesive_energy_eV_per_atom": 2.75, "band_gap_eV": 4.51, "least_direct_gap_eV": 4.6, "formation_energy_with_spin_orbit_eV_per_atom": -1.767, "band_gap_with_spin_orbit_eV": 4.28, "magnetic_order": "none"}, "structure": {"cell": {"a": 4.611}, "sites": [["Cs", "1a", 0, 0, 0], ["I", "1b", 0.5, 0.5, 0.5]], "relaxed_in": "r²SCAN", "starting_structure": "a measured one from the Crystallography Open Database", "before_relaxation": {"space_group": "Pm-3m", "cell": {"a": 4.567}, "sites": [["Cs", "1a", 0, 0, 0], ["I", "1b", 0.5, 0.5, 0.5]]}}, "measured": ["Measured at an unlisted temperature: a = 4.567 Å (Wyckoff, Crystal Structures, volume 1, 1963; COD 9008790). The relaxed volume is 2.9% larger."], "notes_on_the_results": {"notes": ["Relaxed CsI: space group Pm-3m, 2 atoms in the primitive cell, 49.01 Å³ per atom, 4.40 g/cm³", "Neighbours: Cs has 8 I at 3.99 Å [CsI₈ cube]. I has 8 Cs at 3.99 Å.", "Formation energy: −1.780 eV per atom, from bcc Cs (space group Im-3m) and solid I₂ (space group Cmce).", "Magnetism: no moments survive from a start with parallel spins.", "Band gap (r²SCAN): 4.51 eV, indirect, from M to Γ. The least direct gap is 4.60 eV, at Γ.", "Band gap in r²SCAN, with spin–orbit coupling: 4.28 eV, against 4.51 eV without it. With it the gap is direct, or nearly so.", "In r²SCAN the coupling raises the formation energy by 0.013 eV per atom, to −1.767."]}, "run_times": {"this_calculation": ["r²SCAN single point, 2 runs (2 atoms): 1 s (54 k-points) and 2 s (5×5×5 k-mesh, spin-polarised) on 4 vCPUs (Intel Xeon).", "r²SCAN relaxation, 2 runs (2 atoms): 3 s (5×5×5 k-mesh, 4 steps) and 3 s (500 k-points, 2 steps) on 4 vCPUs (Intel Xeon).", "r²SCAN single point with band energies, 2 runs (2 atoms, 5×5×5 k-mesh): 2 s (bands at 51 k-points) and 2 s (bands at 20 k-points) on 4 vCPUs (Intel Xeon).", "r²SCAN+SOC single point with band energies, 2 runs (2 atoms, 54 k-points): 11 s (bands at 7 k-points) and 16 s (with a search for the band edges over many further k-points) on 4 vCPUs (Intel Xeon).", "Together these used 2.7 vCPU-minutes."]}}